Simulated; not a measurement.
{"formula": "SrCaCu10", "space_group": "Pmmm", "property": "electric field gradients and quadrupole couplings", "method": {"name": "r²SCAN", "program": "dft", "known_error": "In our tests on 74 crystals, 83 quadrupole couplings of various elements lay typically 10% from the measured ones, and within 25% four times in five, though small ones can be far off."}, "notes": ["The gradients are for atoms at rest. Vzz is the tensor's principal value of largest size. A coupling is the size of eQVzz/h, for the isotope's tabulated quadrupole moment Q (Stone, IAEA, INDC(NDS)-0833, 2021). A site's number counts its element's sites in the structure's order."], "caution": "Some of these results are doubtful; see the notes after them.", "structure": {"cell": {"a": 4, "b": 5.127, "c": 8.888}, "sites": [["Sr", "1a", 0, 0, 0], ["Ca", "1g", 0, 0.5, 0.5], ["Cu", "1d", 0.5, 0, 0.5], ["Cu", "1f", 0.5, 0.5, 0], ["Cu", "2q", 0, 0, 0.3389], ["Cu", "2r", 0, 0.5, 0.1735], ["Cu", "4v", 0.5, 0.2531, 0.2557]], "relaxed_in": "r²SCAN", "starting_structure": "a calculated one from the Alexandria database"}, "values": {"sites": {"Sr": {"Vzz_1e21_V_per_m2": 6.08, "asymmetry": 0.02, "isotope": "87Sr", "quadrupole_coupling_size_MHz": 44.8, "highest_NQR_line_MHz": 7.47}, "Ca": {"Vzz_1e21_V_per_m2": 2.7, "asymmetry": 0.03, "isotope": "43Ca", "quadrupole_coupling_size_MHz": 2.66, "highest_NQR_line_MHz": 0.57}, "Cu1": {"Vzz_1e21_V_per_m2": 4.18, "asymmetry": 0.74, "Vzz_axis": "along b", "isotope": "63Cu", "quadrupole_coupling_size_MHz": 22.2, "highest_NQR_line_MHz": 12.1}, "Cu2": {"Vzz_1e21_V_per_m2": 5.41, "asymmetry": 0.74, "Vzz_axis": "along b", "isotope": "63Cu", "quadrupole_coupling_size_MHz": 28.8, "highest_NQR_line_MHz": 15.6}, "Cu3": {"Vzz_1e21_V_per_m2": -4.04, "asymmetry": 0.15, "Vzz_axis": "along a", "isotope": "63Cu", "quadrupole_coupling_size_MHz": 21.5, "highest_NQR_line_MHz": 10.8}, "Cu4": {"Vzz_1e21_V_per_m2": -4.25, "asymmetry": 0.02, "Vzz_axis": "along a", "isotope": "63Cu", "quadrupole_coupling_size_MHz": 22.6, "highest_NQR_line_MHz": 11.3}, "Cu5": {"Vzz_1e21_V_per_m2": 4.81, "asymmetry": 0.71, "Vzz_axis": "at 90° to its shortest bond (to Cu)", "isotope": "63Cu", "quadrupole_coupling_size_MHz": 25.6, "highest_NQR_line_MHz": 13.8}}}, "ground_state": {"method": "r²SCAN", "program": "dft", "energy_above_hull_meV_per_atom": 0, "magnetic_order": "none"}, "notes_on_the_results": {"notes": ["By Löwdin's projections, Cu2's d orbitals hold 9.78 electrons, and dxy + dx²−y² − (dxz + dyz)/2 − dz² is −0.02, with z along the axis of Vzz; Cu4's d orbitals hold 9.78 electrons, and dxy + dx²−y² − (dxz + dyz)/2 − dz² is +0.02, with z along the axis of Vzz; Cu5's d orbitals hold 9.78 electrons, and dxy + dx²−y² − (dxz + dyz)/2 − dz² is −0.02, with z along the axis of Vzz. These counts move charge from anions to cations, so they compare only between sites with like neighbours, and to about 0.03 electron. A positive imbalance makes Vzz more positive, but uneven p orbitals, which aren't counted, often outweigh it.", "At Sr and Ca, a coarser mesh of k-points may change the gradient by up to a quarter, or by 0.04 × 10²¹ V/m² where it is small."]}, "run_times": {"this_property": ["r²SCAN single point with electric field gradients (12 atoms, 990 k-points): 21 s on 16 vCPUs (AMD EPYC).", "r²SCAN single point with electric field gradients (12 atoms, 480 k-points): 42 s on 4 vCPUs (AMD EPYC).", "r²SCAN single point (12 atoms, 480 k-points): 68 s on 4 vCPUs (AMD EPYC).", "Together these used 13 vCPU-minutes."]}}